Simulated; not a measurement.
{"formula": "BiInTa2O8", "space_group": "P-1", "property": "relaxed structure and formation energy", "method": {"name": "r²SCAN", "program": "dft", "known_error": "On oxides and halides in our tests, it missed measured formation enthalpies by 0.07 eV per atom and volumes by 1% on average. Its competing phases and elements may have used any of our builds. Put on one zero, their energies agreed within 0.13 meV per atom in nine of ten, but about one magnetic run in fifty ended in another state."}, "notes": ["The values with spin–orbit coupling rest on a further run, with no atom moved. All the others leave it out. In our tests on four compounds of Pb, formation energies lay 0.12 eV per atom below measured enthalpies on average without the coupling, and 0.03 below with it.", "The hull is built from a list of measured and predicted phases of these elements, in the same method. Most of those were relaxed by a learned potential and then loosely by DFT, which in a few left the potential's cell as it was.", "In our tests the cohesive energies of 22 transition metals missed by 0.4 eV per atom on average, and a compound carries its elements' errors in proportion.", "Without spin–orbit coupling, which lowers free atoms of Tl, Pb, Bi and Po, the cohesive energy is too high.", "A label such as Ta1 counts that element's sites, in the structure's order.", "Our list of phases has no other structure of this formula, so none was compared.", "The relaxed crystal is itself among the listed phases, one from the Materials Project.", "With spin–orbit coupling a gap in r²SCAN is usually too narrow, so it needn't be nearer the real one than the gap without."], "caution": "Some of these results are doubtful; see the notes after them.", "structure": {"cell": {"a": 5.368, "b": 7.643, "c": 7.599, "alpha": 79.32, "beta": 91.86, "gamma": 88.59}, "sites": [["Bi", "2i", 0.2523, 0.3693, 0.3799], ["In", "2i", 0.2814, 0.8666, 0.3183], ["Ta", "2i", 0.2212, 0.3196, 0.8458], ["Ta", "2i", 0.2481, 0.8255, 0.8209], ["O", "2i", 0.0687, 0.1037, 0.301], ["O", "2i", 0.0089, 0.3153, 0.6123], ["O", "2i", 0.0886, 0.8008, 0.0625], ["O", "2i", 0.1354, 0.5643, 0.8286], ["O", "2i", 0.3682, 0.0595, 0.8218], ["O", "2i", 0.4306, 0.2917, 0.057], ["O", "2i", 0.5241, 0.6254, 0.3348], ["O", "2i", 0.4109, 0.8213, 0.5941]], "relaxed_in": "r²SCAN", "before_relaxation": {"source": "a calculated one from the Materials Project", "space_group": "P-1", "cell": {"a": 5.429, "b": 7.669, "c": 7.92, "alpha": 78.68, "beta": 89.08, "gamma": 88.47}, "sites": [["Bi", "2i", 0.2245, 0.3732, 0.3522], ["In", "2i", 0.2613, 0.8829, 0.3845], ["Ta", "2i", 0.2571, 0.3072, 0.8282], ["Ta", "2i", 0.2615, 0.8119, 0.847], ["O", "2i", 0.0255, 0.1118, 0.3187], ["O", "2i", 0.0459, 0.3002, 0.6106], ["O", "2i", 0.0563, 0.781, 0.0474], ["O", "2i", 0.1748, 0.5614, 0.7997], ["O", "2i", 0.3644, 0.0488, 0.8384], ["O", "2i", 0.4336, 0.3024, 0.0442], ["O", "2i", 0.4634, 0.6503, 0.3316], ["O", "2i", 0.4718, 0.8371, 0.6134]]}}, "values": {"formation_energy_eV_per_atom": -2.5, "energy_above_hull_meV_per_atom": 29, "cohesive_energy_eV_per_atom": 6.11, "band_gap_eV": 3.61, "gap_is_direct": false, "least_direct_gap_eV": 3.64, "density_g_per_cm3": 8.83, "volume_Å3_per_atom": 12.75, "magnetic_order": "none", "formation_energy_with_spin_orbit_eV_per_atom": -2.453, "band_gap_with_spin_orbit_eV": 3.48, "least_direct_gap_with_spin_orbit_eV": 3.53, "dimensions_of_bonding": 3, "is_polar": false, "nearest_neighbours_Å": {"Ta–O": 1.89, "In–O": 2.1, "Bi–O": 2.21}, "neighbours": {"Bi": "8 O at 2.21 to 2.82 Å", "In": "6 O at 2.10 to 2.32 Å [InO₆ octahedron, uneven bonds, angles 70 to 106°]", "Ta1 and Ta2": "6 O at 1.89 to 2.16 Å [TaO₆ octahedron, uneven bonds, angles 77 to 103°]", "O1 and O8": "1 Ta at 1.93 to 1.96 Å, 1 In at 2.10 to 2.15 Å and 1 Bi at 2.27 to 2.44 Å", "O2": "1 Ta at 2.08 Å, 1 In at 2.13 Å and 2 Bi at 2.21 and 2.77 Å", "O3": "2 Ta at 2.00 and 2.03 Å (131° apart) and 1 In at 2.32 Å", "O4 and O6": "2 Ta at 1.89 to 2.09 Å (144 to 149° apart) and 1 Bi at 2.56 to 2.82 Å", "O5": "2 Ta at 1.92 and 2.16 Å and 1 In at 2.22 Å", "O7": "1 Ta at 1.97 Å, 1 In at 2.21 Å and 2 Bi at 2.45 Å"}, "shortest_distances_of_other_pairs_Å": {"In–Ta": 3.38, "Bi–Ta": 3.5, "Bi–In": 3.56, "Ta–Ta": 3.67, "Bi–Bi": 3.96}, "lowest_mixture_of_other_formulas": [{"formula": "BiTaO4", "space_group": "Pnna", "share_of_atoms": 0.5, "formation_energy_eV_per_atom": -2.427, "structure_is_from": "the Materials Project"}, {"formula": "InTaO4", "space_group": "P2/c", "share_of_atoms": 0.5, "formation_energy_eV_per_atom": -2.632, "structure_is_from": "the Materials Project"}], "energy_above_that_mixture_meV_per_atom": 29}, "notes_on_the_results": {"notes": ["DFT reaches this structure both by itself and after a learned potential has taken the relaxation's first steps. No distortion of lower symmetry was looked for, except any that an order of spins or orbitals brings, so the crystal may be unstable against one.", "The crystal's relaxation moved far from the starting structure.", "Through its 8 O, Bi shares edges with 2 Bi, 2 In and 4 Ta, and corners with 2 In and 2 Ta. Through its 6 O, In shares edges with 2 Bi and 2 Ta, and corners with 2 Bi and 4 Ta. Through its 6 O, Ta1 shares edges with 2 Bi and 2 In, and corners with 2 Bi and 4 Ta (Ta–O–Ta 131 to 149°). Through its 6 O, Ta2 shares edges with 2 Bi, and corners with 4 In and 4 Ta (Ta–O–Ta 131 to 149°).", "The formation energy is relative to rhombohedral Bi, tetragonal In, bcc Ta and O₂ molecules.", "No moments survive from a start with parallel spins.", "The band gap is indirect, from a point near k = (0.34, 0.09, −0.01) to the zone-boundary point k = (0, 0.5, 0.5). The least direct gap lies at a point near k = (0.25, 0.27, −0.35). Here k is in the reciprocal axes of the conventional cell.", "Without spin–orbit coupling, a wide gap in r²SCAN of an oxide of Bi is typically within about 10% of the measured edge of absorption."]}, "run_times": {"relaxation_and_ground_state": ["The learned potential PET-MAD, first guess at the structure, which DFT may not use (24 atoms): 18 s on 4 vCPUs (Intel Xeon).", "r²SCAN single point, 4 runs (24 atoms): from 22 s (36 k-points, spin-polarised) to 31 s (128 k-points) on 4 vCPUs (Intel Xeon), summing to 1.7 min.", "r²SCAN relaxation (24 atoms, 36 k-points, 7 steps): 14 s on 16 vCPUs (AMD EPYC).", "r²SCAN relaxation (24 atoms, 24 k-points, 9 steps): 24 s on 4 vCPUs (AMD EPYC 9R45).", "r²SCAN single point with band energies, 3 runs (24 atoms, 36 k-points): from 32 s (bands at 91 k-points) to 47 s (bands at 100 k-points) on 4 vCPUs (Intel Xeon), summing to 1.9 min.", "r²SCAN+SOC single point with band energies (24 atoms, 24 k-points, bands at 15 k-points): 3 s on one H100 GPU.", "r²SCAN+SOC single point with band energies (24 atoms, 24 k-points, with a search for the band edges over many further k-points): 22 s on 16 vCPUs (AMD EPYC).", "Together these used 27 vCPU-minutes and 3 s of an H100."]}}